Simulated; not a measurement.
{"formula": "NbV2O6", "space_group": "P1", "property": "magnetic ordering temperature, exchange couplings and magnons", "method": {"name": "r²SCAN+U (U = 1 eV on V) fit to collinear orders' energies, with a classical Monte Carlo", "program": "The DFT code and UppASD 6.0.2", "known_error": "On oxides and fluorides with a U it was mostly too low, and came within a quarter of the measured ordering temperature for 7 of 9 in our first test but only 1 of 11 in a second, where it gave 0.1 to 2 times the measured one, and it was far too high for a ferromagnetic iodide."}, "notes": ["The couplings are from the energies of collinear orders, with the relaxed crystal held. 27 runs were made, in cells of up to 18 atoms. The k-meshes have 48 to 100 points.", "The magnons are from linear spin-wave theory without anisotropy.", "The Curie–Weiss temperature is much rougher than an ordering temperature, and can have the wrong sign where couplings compete.", "A coupling's neighbours are the number of such pairs that an atom of its first site has, on average.", "With a U the couplings and magnons may still be too strong. Classical spins order too low, which can hide that in the temperature.", "An element's sites are numbered as they come in the structure.", "The remaining notes are on the crystal's structure and ground state.", "In our tests on oxides, the gap in r²SCAN with a U missed measured ones by 0.5 eV on average, and was about as often too wide as too narrow.", "r²SCAN+U can choose the wrong magnetic order, or give one to a crystal that really has none."], "values": {"neel_temperature_K": 49, "mean_field_temperature_K": 115, "curie_weiss_temperature_K": 18, "model_keeps_the_order": true, "magnon_bandwidth_meV": 62, "fastest_magnon_speed_km_per_s": 3.5, "slowest_magnon_speed_km_per_s": 1.1, "mean_spins_with_what_they_induce_μB": {"V1": 2.0, "V2": 1.0}, "chief_couplings": [{"pair": "V1–V2", "distance_Å": 2.97, "neighbours": 1, "spins": "parallel", "J_meV": 6.8}, {"pair": "V1–V2", "distance_Å": 3.01, "neighbours": 1, "spins": "parallel", "J_meV": 13.2}, {"pair": "V1–V2", "distance_Å": 3.07, "neighbours": 1, "spins": "opposed", "J_meV": 1.5}, {"pair": "V1–V2", "distance_Å": 4.38, "neighbours": 1, "spins": "opposed", "J_meV": 0.7}, {"pair": "V1–V2", "distance_Å": 4.93, "neighbours": 1, "spins": "parallel", "J_meV": 0.35}, {"pair": "V1–V2", "distance_Å": 5.09, "neighbours": 1, "spins": "opposed", "J_meV": -0.31}, {"pair": "V1–V1", "distance_Å": 3.71, "neighbours": 2, "spins": "opposed", "J_meV": -9.9}, {"pair": "V1–V1", "distance_Å": 5.09, "neighbours": 2, "spins": "opposed", "J_meV": 0.29}, {"pair": "V1–V1", "distance_Å": 6.16, "neighbours": 2, "spins": "parallel", "J_meV": 0.49}, {"pair": "V1–V1", "distance_Å": 6.35, "neighbours": 2, "spins": "opposed", "J_meV": 0.34}, {"pair": "V2–V2", "distance_Å": 3.71, "neighbours": 2, "spins": "opposed", "J_meV": 1.1}, {"pair": "V2–V2", "distance_Å": 5.09, "neighbours": 2, "spins": "opposed", "J_meV": 0.6}, {"pair": "V2–V2", "distance_Å": 5.38, "neighbours": 2, "spins": "parallel", "J_meV": 0.29}]}, "structure": {"cell": {"a": 3.711, "b": 5.093, "c": 6.162, "alpha": 67.98, "beta": 78.98, "gamma": 73.45}, "sites": [["Nb", "1a", 0, 0, 0], ["V", "1a", 0.3406, 0.2133, 0.3736], ["V", "1a", 0.9688, 0.6927, 0.5639], ["O", "1a", 0.1274, 0.277, 0.6838], ["O", "1a", 0.1777, 0.6304, 0.2644], ["O", "1a", 0.4741, 0.1386, 0.0553], ["O", "1a", 0.4928, 0.7565, 0.5475], ["O", "1a", 0.892, 0.1128, 0.3434], ["O", "1a", 0.9295, 0.7655, 0.857]], "relaxed_in": "r²SCAN+U (U = 1 eV on V)", "starting_structure": "a calculated one from the Alexandria database"}, "ground_state": {"method": "r²SCAN+U", "program": "dft", "energy_above_hull_meV_per_atom": 67, "magnetic_order": "antiferromagnetic"}, "notes_on_the_results": {"notes": ["They are fitted to E = −Σ J e·e over pairs of unit vectors, so a positive J favours parallel spins. There are 16 couplings, out to 6.4 Å, which take in those of longer bonds. Of the couplings, 3 are too small to tell from none, and taken as none. The fit has no separate term for 3 bonds within that reach. The fit misses the energies by 0.07 meV per spin, where those energies span 29 meV per spin.", "All of one atom's couplings add up to: V1 +37.8, V2 +15.5 meV. In such a sum each counts as positive where it favours this order. In the model, parallel spins lie 5.6 meV per spin above this order, with the structure held.", "In the model this order is stable against every small turn, so no spiral, canting or other order lies lower.", "With the same couplings, quantum spins that all had one S would have mean-field and Curie–Weiss temperatures (S + 1)/S times as large as these classical ones. But the model's moments differ in size, and if the real spins do too, no such factor holds."]}, "run_times": {"this_property": ["r²SCAN+U single point, 25 runs (18 atoms, spin-polarised): from 11 s (48 k-points) to 20 s (60 k-points) on 16 vCPUs (AMD EPYC), summing to 6.2 min.", "r²SCAN+U single point, 2 runs (9 atoms, 100 k-points, spin-polarised): 23 to 26 s each on 4 vCPUs (AMD EPYC).", "UppASD, classical Heisenberg Monte Carlo temperature scan with the model's ground state and spin waves (4 spins and 26 couplings per cell, supercells of some thousands of spins): 27 s on 16 vCPUs (Intel Xeon).", "Together these used 1.8 vCPU-hours."]}}